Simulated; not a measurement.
{"formula": "Cs4HSeBr", "space_group": "I4mm", "property": "effective masses", "method": {"name": "r²SCAN+rVV10 without spin–orbit coupling or phonons, as the bare bands' conductivity masses, averaged over each edge's carriers at 300 K", "program": "The DFT code and BoltzTraP2 26.3.1", "known_error": "We have no test on bands as narrow as its holes', whose masses depend strongly on the functional, and whose real carriers often hop as small polarons, while in our tests the electrons' masses of 12 semiconductors were 8% off HSE06's."}, "notes": ["A carrier's mass is the harmonic mean over directions.", "The distance to the next band is the least at one k-point, among the states within 0.1 eV of the edge.", "Values are capped at 50 mₑ. A heavier mass is only rough, and the interpolation's noise can make it far too light.", "Coordinates of k are in the reciprocal axes of the conventional cell.", "The remaining notes are on the crystal's structure and ground state.", "The gap in r²SCAN+rVV10 is typically 20 to 30% too narrow, by our tests."], "caution": "Some of these results are doubtful; see the notes after them.", "values": {"electron_mass_mₑ": 0.43, "electron_masses_by_direction_mₑ": {"in the ab plane": 0.37, "along c": 0.67}, "electron_density_of_states_mass_mₑ": 0.43, "effective_density_of_conduction_states_at_300_K_per_cm3": 7.2e+18, "conduction_bottom_at": "Γ", "distance_to_the_next_conduction_band_eV": 0.52, "hole_mass_mₑ": 3.1, "hole_masses_by_direction_mₑ": {"in the ab plane": 2.0, "along c": "over 50"}, "hole_density_of_states_mass_mₑ": 4.1, "effective_density_of_valence_states_at_300_K_per_cm3": 2.1e+20, "valence_top_at": "zone-boundary point k = (0.5, 0.5, 0.5)", "distance_to_the_next_valence_band_eV": 0.13}, "structure": {"cell": {"a": 5.455, "c": 18.998}, "sites": [["Cs", "2a", 0, 0, 0], ["Cs", "2a", 0, 0, 0.3551], ["Cs", "4b", 0, 0.5, 0.1629], ["H", "2a", 0, 0, 0.201], ["Se", "2a", 0, 0, 0.539], ["Br", "2a", 0, 0, 0.8096]], "relaxed_in": "r²SCAN+rVV10", "starting_structure": "a calculated one from the Alexandria database"}, "ground_state": {"method": "r²SCAN+rVV10", "program": "dft", "energy_above_hull_meV_per_atom": 41, "magnetic_order": "none"}, "notes_on_the_results": {"notes": ["Holes, whose edge lies at the zone-boundary point k = (0.5, 0.5, 0.5): 2.05 mₑ in the ab plane and 1100 along c, with a harmonic mean of 3.06. Their density-of-states mass, with all bands and valleys, is 4.09 mₑ. At the edge's own wavevector, the next band lies 0.26 eV lower. Among the states within 0.1 eV of the edge, that vertical distance falls to about 0.13 eV.", "HSE06 puts the valence top at zone-boundary point k = (0.5, 0.5, 0), so the holes' masses may differ from these."]}, "run_times": {"this_property": ["r²SCAN+rVV10 single point with band energies, 3 runs (7 atoms, 36 k-points): from 14 s (bands at 30 k-points) to 27 s (bands at 65 k-points) on 4 vCPUs (Intel Xeon), summing to 61 s.", "r²SCAN+rVV10 single point with band energies, 3 runs (7 atoms, 36 k-points): from 12 s (bands at 151 k-points) to 25 s (bands at 320 k-points) on 16 vCPUs (Intel Xeon), summing to 56 s.", "BoltzTraP2, band interpolation and Boltzmann transport (7 atoms, 6 bands, 229 irreducible k-points): 9 s on 4 vCPUs (AMD EPYC).", "Together these used 20 vCPU-minutes."]}}